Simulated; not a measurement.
{"formula": "Li5AlO4", "space_group": "Pbca", "property": "point defect", "of": {"defect": "interstitial H"}, "method": {"name": "DD-RSH-CAM supercell at one k-point, with the atoms held where r²SCAN left them after a search in PBEsol, and corrected for its size", "program": "VASP 6.6.1, with our DFT code for the band gap and the permittivities, and pydefect 0.10.1 for the correction", "known_error": "Hydrogen's levels were 0.13 eV from measured ones on average in eight semiconductors, though in wide gaps it came out deep where a shallow state is also seen."}, "notes": ["Charges from +1 to −1 were calculated, in a supercell of 80 atoms whose images lie 8.9 Å apart. There, at one mean-value k-point, away from Γ, VASP relaxed eleven defect structures with PBEsol, and then, with r²SCAN, the best at each charge that the defect held. A relaxation stops, often at its first step in the second functional, once it is predicted to gain under 4 meV more in the first or 8 meV in the second, and that gain is counted. One that runs out of steps may have up to 50 meV left. The size correction (after Kumagai and Oba) uses a static permittivity of 6.5 to 7.0 by axis.", "Only its likeliest places were calculated, so a lower one may have been missed. Only the nearest neighbours are listed, so longer bonds may be left out.", "In our tests on nine oxides of Zn, Cd or main-group metals, DD-RSH-CAM's gap was always wider than the measured one, by 0.7 eV on average. So this gap may be too wide, and levels may lie nearer one edge or both than is given.", "The remaining notes are on the crystal's structure and ground state.", "The gap in r²SCAN is typically 20 to 30% too narrow, by our tests."], "values": {"host_band_gap_eV": 9.12, "stable_charges": [1, -1], "transition_levels": [{"charges": "+1/-1", "above_valence_band_eV": 5.99, "below_conduction_band_eV": 3.13}]}, "structure": {"cell": {"a": 8.909, "b": 9.066, "c": 9.032}, "sites": [["Li", "8c", 0.0992, 0.1445, 0.1269], ["Li", "8c", 0.1026, 0.6589, 0.8816], ["Li", "8c", 0.1315, 0.621, 0.1466], ["Li", "8c", 0.1384, 0.1018, 0.3856], ["Li", "8c", 0.1669, 0.6196, 0.6058], ["Al", "8c", 0.1162, 0.123, 0.8559], ["O", "8c", 0.0005, 0.2425, 0.9632], ["O", "8c", 0.0061, 0.5104, 0.7474], ["O", "8c", 0.2321, 0.243, 0.7519], ["O", "8c", 0.2387, 0.038, 0.9855]], "relaxed_in": "r²SCAN", "starting_structure": "a calculated one from the Materials Project"}, "ground_state": {"method": "r²SCAN", "program": "our DFT code", "energy_above_hull_meV_per_atom": 0, "magnetic_order": "none"}, "notes_on_the_results": {"notes": ["VASP then ran DD-RSH-CAM on three of the defect's structures and on the perfect cell, with the atoms held. Those are the states that were stable in r²SCAN or might become so, and the hybrid hasn't tested any other charge. The valence-band top is the perfect cell's highest level, moved by r²SCAN's step from its k-point to the true top, and the gap of 9.1 eV is DD-RSH-CAM's by our DFT code. DD-RSH-CAM's share of exact exchange falls from 100% at short range to 37% at long range, which is the inverse of the crystal's electronic permittivity, and is half way between at 0.4 Å.", "As the Fermi level rises through the gap, the defect's charge goes from +1 to −1. (+1/−1) lies 5.99 eV above the valence-band top and 3.13 eV below the conduction-band bottom. It takes more than one electron at once (negative U), and there the charge 0 lies 1.39 eV higher.", "Counting from the valence-band top, the study from r²SCAN's energies, in HSE06's gap of 6.6 eV, has (+1/−1) at 4.13 eV. That puts (+1/−1) 2.50 eV below HSE06's conduction-band bottom.", "At a charge of +1, it has 1 O at 0.97 Å. At a charge of −1, it has 3 Li at 1.68 to 1.77 Å and 1 Al at 1.71 Å."]}, "run_times": {"this_property": ["Our DFT code, r²SCAN DFPT permittivity and Born charges with their ground state (80 atoms, 3×3×3 k-mesh, further k-points of its own for the field's response): 38 s on 16 vCPUs (AMD EPYC).", "Our DFT code, RPA@r²SCAN dielectric matrix at one q-point with its ground state (80 atoms, 1 k-point, 3,043 empty bands, 100 eV screening cutoff): 1.9 min on 16 vCPUs (AMD EPYC).", "Our DFT code, DD-RSH-CAM single point (80 atoms, 8 k-points): 1.7 min on 32 vCPUs (AMD EPYC).", "Our DFT code, r²SCAN single point (80 atoms, 3×3×3 k-mesh): 9 s on 16 vCPUs (AMD EPYC).", "Our DFT code, HSE06 single point (80 atoms, 8 k-points): 1.8 min on 32 vCPUs (AMD EPYC).", "Our DFT code, r²SCAN single point with band energies (80 atoms, 36 k-points, bands at 4 k-points): 13 s on 16 vCPUs (AMD EPYC).", "Our DFT code, r²SCAN DFPT Γ-point phonons, permittivity and Born charges with their ground state (80 atoms, 3×3×3 k-mesh, further k-points of its own for the field's response): 3.8 min on 16 vCPUs (AMD EPYC).", "pydefect, finite-size charge corrections, 13 runs: 2 to 3 s each on 4 vCPUs, summing to 28 s.", "Its runs, timed or not, include those on the perfect crystal, and the semilocal search for the defect's structures."]}}